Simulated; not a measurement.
{"formula": "RbCrVS3", "space_group": "P2_1/m", "property": "effective masses", "method": {"name": "r²SCAN without spin–orbit coupling or phonons, as the bare bands' conductivity masses, averaged over each edge's carriers at 300 K", "program": "The DFT code and BoltzTraP2 26.3.1"}, "notes": ["A carrier's mass is the harmonic mean over directions.", "The distance to the next band is the least at one k-point, among the states within 0.1 eV of the edge.", "The moments are held in their order, which a real crystal may have lost at 300 K. Another order, even of nearly the same energy, can halve or double a heavy mass.", "Values are capped at 50 mₑ. A heavier mass is only rough, and the interpolation's noise can make it far too light.", "The remaining notes are on the crystal's structure and ground state.", "A non-collinear magnetic order, of which none was calculated, may be lower.", "r²SCAN can choose the wrong magnetic order, or give one to a crystal that really has none."], "caution": "Some of these results are doubtful; see the notes after them.", "structure": {"cell": {"a": 8.368, "b": 3.566, "c": 9.468, "beta": 112.5}, "sites": [["Rb", "2e", 0.0018, 0.25, 0.2584], ["Cr", "2e", 0.5622, 0.25, 0.3971], ["V", "2e", 0.5002, 0.25, 0.8636], ["S", "2e", 0.2579, 0.25, 0.6273], ["S", "2e", 0.3219, 0.25, 0.0048], ["S", "2e", 0.6475, 0.25, 0.675]], "relaxed_in": "r²SCAN", "starting_structure": "a calculated one from the Alexandria database"}, "values": {"electron_mass_mₑ": 3.9, "electron_masses_by_direction_mₑ": {"along b": 1.5, "along [101]": 9.9, "at 8° from [10−1]": "over 50"}, "electron_density_of_states_mass_mₑ": 7.8, "effective_density_of_conduction_states_at_300_K_per_cm3": 5.5e+20, "distance_to_the_next_conduction_band_of_its_spin_eV": 0.01, "hole_mass_mₑ": 1.8, "hole_masses_by_direction_mₑ": {"along c": 0.85, "along b": 2.0, "normal to the bc plane": "over 50"}, "hole_density_of_states_mass_mₑ": 3.3, "effective_density_of_valence_states_at_300_K_per_cm3": 1.5e+20, "distance_to_the_next_valence_band_of_its_spin_eV": 0.05}, "ground_state": {"method": "r²SCAN", "program": "dft", "energy_above_hull_meV_per_atom": 41, "magnetic_order": "antiferromagnetic"}, "notes_on_the_results": {"notes": ["Electrons: 1.50 mₑ along b, 9.92 along [101] and 240 at 8° from [10−1], with a harmonic mean of 3.90. Their density-of-states mass, with all bands and valleys, is 7.83 mₑ. At the edge's own wavevector, the next band of its spin lies 0.23 eV higher. Among the states within 0.1 eV of the edge, that vertical distance falls to about 0.01 eV.", "Holes: 0.85 mₑ along c, 1.97 along b and 110 normal to the bc plane, with a harmonic mean of 1.77. Their density-of-states mass, with all bands and valleys, is 3.25 mₑ. At the edge's own wavevector, the next band of its spin lies 0.16 eV lower. Among the states within 0.1 eV of the edge, that vertical distance falls to about 0.05 eV.", "The gap of these bands, 0.11 eV, is well under HSE06's, 0.23, but HSE06 can overstate the gaps of such compounds, so either may be the nearer.", "The real crystal may be a metal, without these band edges.", "The magnetic cell is twice as large as the crystal's primitive cell. That folds the bands, so the next band can be the same one, brought from another wavevector.", "The remaining notes are on the crystal's structure and ground state.", "Against the structure on which the magnetic orders were first compared, the lowest one's relaxation strains the crystal by up to 2.1% and shifts atoms by up to 0.08 Å.", "Calculated moments can open a gap as narrow as this crystal's in one that is really a metal, as r²SCAN's do in TaSe₂, though a real gap may also be wider."], "on_the_method": {"known_error": "We have no test on magnets or on bands as narrow as its electrons', whose masses depend strongly on the functional, and whose real carriers often hop as small polarons."}}, "run_times": {"this_property": ["r²SCAN single point with band energies, 7 runs (24 atoms, 72 k-points, spin-polarised): from 22 s (bands at 1 k-point) to 6.4 min (bands at 320 k-points) on 16 vCPUs (Intel Xeon), summing to 17 min.", "BoltzTraP2, band interpolation and Boltzmann transport (24 atoms, 12 bands, 770 irreducible k-points): 24 s on 4 vCPUs (AMD EPYC).", "Together these used 4.6 vCPU-hours."]}}